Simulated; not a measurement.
{"formula": "TiTaNiPt", "space_group": "P4mm", "property": "orbital make-up of the electronic states", "method": {"name": "r²SCAN, with Löwdin's projections of the states", "program": "our DFT code", "known_error": "In our tests on 61 crystals, our DFT code and VASP agreed within 0.05 eV on a centre and 1 point on a share nine times in ten, but another choice of orbitals often changes a share by 10 to 60% of itself, and typically moves a centre by 0.1 eV, or by 0.3 for an early metal's d and 0.7 for a metal's p."}, "notes": ["Our DFT code projects the states on free atoms' orbitals, made orthogonal by Löwdin's method, and our own script averages over energy, so counts and shares are approximate.", "A shell's centre is the mean energy of the middle 80% of its filled states, over all its element's atoms, and its marks are the means around their 10% and 90% points. Its count includes its share of the bonds, so a formally empty shell has one too.", "Energies are from the Fermi level, and states are counted down to −12 eV, or −17 for Ti 3d and Ta 5d. A shell may have gaps between its marks, so its centre is a mean and needn't be a level. Weight in a distant band can pull a mark far out, and the centre too.", "Densities of states are of both spins, and are converged to about 5%, except beside narrow peaks and in dips. Those at the Fermi level are averaged over about 0.1 eV, so beside a steep edge they take in its tail.", "The rest of the states lies in shells that aren't named, such as most elements' outer s, or in no orbital, as between the atoms. Most metals' empty p shells aren't projected on, so their neighbours' counts and shares take in part of that weight.", "These states are calculated without spin–orbit coupling, which would split Pt 5d and Ta 5d."], "values": {"filled_shells": {"Ti 3d": {"electrons_per_atom": 2.9, "centre_eV": -1.96, "lower_mark_eV": -4.7, "upper_mark_eV": -0.4}, "Ta 5d": {"electrons_per_atom": 4.0, "centre_eV": -2.33, "lower_mark_eV": -4.7, "upper_mark_eV": -0.6}, "Ni 3d": {"electrons_per_atom": 8.8, "centre_eV": -1.98, "lower_mark_eV": -3.8, "upper_mark_eV": -0.8}, "Pt 5d": {"electrons_per_atom": 8.9, "centre_eV": -3.79, "lower_mark_eV": -5.3, "upper_mark_eV": -1.4}}, "states_at_the_fermi_level_per_eV_per_atom": 0.53, "mean_states_per_eV_per_atom_in_ranges_from_the_fermi_level": {"−1.5 to 0 eV": 1.27, "−0.3 to 0 eV": 0.66, "0 to 0.3 eV": 0.48, "0 to 1.5 eV": 0.6}, "shares_at_the_fermi_level_percent": {"Ti 3d": 29, "Ta 5d": 21, "Ni 3d": 17, "Pt 5d": 10, "the rest": 22}, "states_at_the_fermi_level_per_eV_per_atom_of_its_element": {"Ti 3d": 0.62, "Ta 5d": 0.45, "Ni 3d": 0.36, "Pt 5d": 0.21}}, "structure": {"cell": {"a": 3.179, "c": 5.928}, "sites": [["Ti", "1a", 0, 0, 0], ["Ta", "1b", 0.5, 0.5, 0.302], ["Ni", "1a", 0, 0, 0.5094], ["Pt", "1b", 0.5, 0.5, 0.7696]], "relaxed_in": "r²SCAN", "starting_structure": "a calculated one from the Alexandria database"}, "ground_state": {"method": "r²SCAN", "program": "our DFT code", "energy_above_hull_meV_per_atom": 102, "magnetic_order": "none"}, "notes_on_the_results": {"notes": ["Within 1.5 eV of the Fermi level the density of states, per eV and atom and averaged over about 0.1 eV, is highest (1.88) at the lower end of that range. Within 1.5 eV of the Fermi level it is lowest (0.46) at +0.65 eV."]}, "run_times": {"this_property": ["Our DFT code, r²SCAN single point with density of states (4 atoms, 726 k-points, 4,851-point k-mesh for the density of states): 35 s on 4 vCPUs (AMD EPYC)."]}}